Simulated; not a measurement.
{"formula": "Bi2ZnO6", "space_group": "P-31m", "property": "elastic stiffness", "method": {"name": "r²SCAN, from the stresses under strains of about 1% with the atoms relaxed, at 0 K", "program": "dft", "known_error": "In our tests of r²SCAN on semiconductors and insulators without moments, the bulk modulus was typically 6% from the measured one (167 crystals), and the shear modulus 4%, mostly too high (57). The strained cells have tetrahedra with Blöchl's correction."}, "notes": ["The constants are the independent ones, in Voigt's notation, with x along a and y in the plane of a and b.", "The first three moduli are a polycrystal's, as Hill's means of Reuss's and Voigt's bounds, and they give the sound speeds and the Debye temperature. The hydrostatic bulk modulus is a single crystal's, in the limit of zero pressure. The minimum conductivity is Cahill's estimate of what vibrations alone would carry in the same solid fully disordered, at high temperature, and isn't the crystal's.", "An elastically stable crystal can still have unstable vibrations.", "The values leave out spin–orbit coupling.", "The remaining notes are on the crystal's structure and ground state.", "The gap of an oxide of Zn, Cd, In or tetravalent Sn in r²SCAN is often half the real one."], "caution": "The crystal's structure or ground state is in some doubt; see the notes after the results.", "values": {"bulk_modulus_GPa": 122, "shear_modulus_GPa": 40.3, "young_modulus_GPa": 109, "poisson_ratio": 0.35, "elastically_stable": true, "elastic_constants_GPa": {"C11": 229, "C12": 140, "C13": 75.4, "C33": 134, "C44": 39.8, "C15": 18.9}, "density_g_per_cm3": 8.36, "hydrostatic_bulk_modulus_GPa": 113, "bulk_modulus_bounds_GPa": [113, 130], "shear_modulus_bounds_GPa": [35.7, 44.9], "universal_anisotropy_index": 1.4, "bulk_over_shear_modulus": 3.02, "young_moduli_along_x_y_z_GPa": [114, 114, 103], "linear_compressibilities_along_x_y_z_per_TPa": [1.54, 1.54, 5.72], "longitudinal_sound_speed_km_per_s": 4.58, "transverse_sound_speed_km_per_s": 2.19, "mean_sound_speed_km_per_s": 2.47, "debye_temperature_K": 314, "minimum_lattice_thermal_conductivity_W_per_m_K": 0.91}, "structure": {"cell": {"a": 5.451, "c": 4.469}, "sites": [["Bi", "2c", "1/3", "2/3", 0], ["Zn", "1b", 0, 0, 0.5], ["O", "6k", 0.3397, 0, 0.2492]], "relaxed_in": "r²SCAN", "starting_structure": "a calculated one from the Alexandria database"}, "ground_state": {"method": "r²SCAN", "program": "dft", "energy_above_hull_meV_per_atom": 162, "magnetic_order": "none"}, "notes_on_the_results": {"notes": ["The remaining notes are on the crystal's structure and ground state.", "Another structure of this formula, one built by analogy with a form of Bi₂MgO₆, in space group P4_2/mnm, lies 114 meV per atom below the crystal."]}, "run_times": {"this_property": ["r²SCAN relaxation in a fixed cell for the elastic constants, 4 runs (9 atoms, 2,535 k-points): from 19 s to 32 s (both of those: 4 steps) on 16 vCPUs (AMD EPYC), summing to 1.9 min."]}}